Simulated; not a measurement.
{"formula": "Ba5Mg2Zn", "space_group": "Pbam", "property": "orbital make-up of the electronic states", "method": {"name": "r²SCAN, with Löwdin's projections of the states", "program": "our DFT code", "known_error": "In our tests on 61 crystals, our DFT code and VASP agreed within 0.05 eV on a centre and 1 point on a share nine times in ten, but another choice of orbitals often changes a share by 10 to 60% of itself, and typically moves a centre by 0.1 eV, or by 0.3 for an early metal's d and 0.7 for a metal's p."}, "notes": ["Our DFT code projects the states on free atoms' orbitals, made orthogonal by Löwdin's method, and our own script averages over energy, so counts and shares are approximate.", "A shell's centre is the mean energy of the middle 80% of its filled states, over all its element's atoms, and its marks are the means around their 10% and 90% points. Its count includes its share of the bonds, so a formally empty shell has one too.", "In our tests against measurement (in arXiv:1505.05245 and arXiv:2007.11150), r²SCAN put the d states of Zn and Cd 1.6 to 3.2 eV too high.", "Energies are from the Fermi level, and states are counted down to −17 eV. A shell may have gaps between its marks, so its centre is a mean and needn't be a level. Weight in a distant band can pull a mark far out, and the centre too.", "Densities of states are of both spins, and are converged to about 5%, except beside narrow peaks and in dips. Those at the Fermi level are averaged over about 0.1 eV, so beside a steep edge they take in its tail.", "The rest of the states lies in shells that aren't named, such as most elements' outer s, or in no orbital, as between the atoms. Most metals' empty p shells aren't projected on, so their neighbours' counts and shares take in part of that weight.", "The empty d shell of Ba is projected on for the shares, and not for the counts.", "The d shell of Ba is wide enough to take in part of the neighbours' states, so its weight at the Fermi level can be too high.", "These states are calculated without spin–orbit coupling, which would split Ba 5p."], "caution": "The crystal's structure or ground state is in some doubt; see the notes after the results.", "values": {"filled_shells": {"Ba 5p": {"electrons_per_atom": 6.0, "centre_eV": -14.47, "lower_mark_eV": -14.7, "upper_mark_eV": -14.2}, "Zn 3d": {"electrons_per_atom": 10.0, "centre_eV": -7.19, "lower_mark_eV": -7.3, "upper_mark_eV": -7.1}}, "states_at_the_fermi_level_per_eV_per_atom": 0.96, "mean_states_per_eV_per_atom_in_ranges_from_the_fermi_level": {"−1.5 to 0 eV": 0.82, "−0.3 to 0 eV": 0.99, "0 to 0.3 eV": 0.94, "0 to 1.5 eV": 1.18}, "shares_at_the_fermi_level_percent": {"Ba 5d": 70, "the rest": 30}, "states_at_the_fermi_level_per_eV_per_atom_of_its_element": {"Ba 5d": 1.08, "Zn 3d": 0.005}}, "structure": {"cell": {"a": 7.8, "b": 15.116, "c": 6.061}, "sites": [["Ba", "2a", 0, 0, 0], ["Ba", "4g", 0.1199, 0.2864, 0], ["Ba", "4h", 0.1599, 0.5974, 0.5], ["Mg", "4h", 0.1376, 0.8599, 0.5], ["Zn", "2c", 0, 0.5, 0]], "relaxed_in": "r²SCAN", "starting_structure": "a calculated one from the Alexandria database"}, "ground_state": {"method": "r²SCAN", "program": "our DFT code", "energy_above_hull_meV_per_atom": 44, "magnetic_order": "antiferromagnetic"}, "notes_on_the_results": {"notes": ["Within 1.5 eV of the Fermi level the density of states, per eV and atom and averaged over about 0.1 eV, is highest (1.53) at +1.30 eV. Within 1.5 eV of the Fermi level it is lowest (0.32) at the lower end of that range.", "The remaining notes are on the crystal's structure and ground state.", "Only some starts reach its moments, and DFT often gives such a metal moments that the real one lacks, so this one's may not be real."]}, "run_times": {"this_property": ["Our DFT code, r²SCAN single point with density of states, 2 runs (16 atoms, 90 k-points, 495-point k-mesh for the density of states, spin-polarised): 27 min each on 16 vCPUs (Intel Xeon).", "Of these, the runs added for the analysis of the shells (methods run: r²SCAN) used 7.1 vCPU-hours.", "Of these, the runs added for the analysis of the Fermi level (methods run: r²SCAN) used 7.1 vCPU-hours.", "A calculation may also rest on runs that weren't added for it."]}}